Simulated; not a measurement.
{"title": "Selective deposition: binding and first reactions of TiCl₄ [titanium tetrachloride] on methylated amorphous SiO₂ (a model of SiOCH), with 2.8 Si–CH₃ and 1.4 OH per nm²", "notation": "A star marks what is bound to the surface.", "series": [{"series": "Selective deposition: TiCl₄ [titanium tetrachloride] on each surface", "what_changes": "the surface"}, {"series": "Selective deposition: each precursor on methylated amorphous SiO₂ (a model of SiOCH), with 2.8 Si–CH₃ and 1.4 OH per nm²", "what_changes": "the precursor"}], "method": {"slab": "The slab was cut from a glass that the learned potential PET-MAD-S 1.6 quenched from the melt, and that r²SCAN+rVV10 relaxed to zero stress. Its lower part is held, and the cut bonds there are capped with H or OH. That potential chose which silanols to condense, and CH₃ then took the place of four of the six OH that were left. One OH lies in the open, and the other is sheltered, on a Si that also bears a CH₃. r²SCAN+rVV10 relaxed that, and found none of a learned potential's annealed forms lower. For this record DFT relaxed all but the 34 held atoms of the slab's 109 (Si₂₉C₄H₂₀O₅₆), in a periodic cell of 12.05 by 12.04 Å at 91° (1.45 nm²) that is 30 Å high.", "dft": "Plane-wave PAW DFT, with a cutoff of 540 eV (around which the plane waves fade out), the Γ point alone, Gaussian smearing of 0.01 eV and a dipole correction. Each gas is one molecule in a box, at the same cutoff. Structures were converged on r²SCAN+rVV10's own forces, to 0.03 eV/Å unless a doubt says otherwise, by our optimiser, in which a learned potential only chooses the next point. Each energy is then a single point with a search for lower electronic states, magnetic ones included. The values in HSE06-D3(BJ), optB88-vdW, rev-vdW-DF2 and ωB97M-V are such single points on r²SCAN+rVV10's structures, and not those methods' own minima or saddles.", "search_for_poses": "Poses of the whole molecule were proposed by the learned potential PET-MAD-S 1.6.0 and another learned potential, from 208 starts and by brief heating. DFT relaxed 6 of the lowest. The bound state is the lowest that stayed whole, of those and of the reactions' own starts, and a lower one may exist.", "search_for_reactions": "The sorts of reaction were chosen by rule, from the molecule's groups and the face's sites. Each was searched with the potential PET-MAD (PET-MAD-S 1.6, learned from r²SCAN without spin), with D3(BJ) added, from many docked starts at a few sites of each kind and from the lowest poses, by climbing from half-made bonds and by driving them. A second search with a learned potential proposed further paths. DFT followed the likeliest paths of the likeliest sorts, going by their tops and by how firmly their products are held. A product is its own path's, and a lower one may lie at another site. A saddle has a negative curvature in DFT, and was followed down on both sides. No barrier was searched for between the gas, the bound state and a path's own start. A lower path, or another reaction altogether, may exist.", "warnings": "The optimiser's points go through the program's interface for dynamics, which can warn of a trajectory's energy whenever the search jumps to an unrelated structure. A real change of electronic state at a given structure shows against its single point, and is then listed as a doubt.", "states": "All of these are r²SCAN+rVV10's, unless a key names another method. An atom's number is its place in the cell, and a bonded neighbour is any atom within about 1.3 times the sum of the covalent radii, which at a saddle can be a mere contact. Energies count from the surface before the step, with any arriving gas far away. An imaginary wavenumber is from DFT's curvature along a direction that the optimiser's model gave, so its size is a lower limit. A slab's gap and edges are those of the whole thin slab at its k-points, surface states and underside included, so they aren't the material's own. Where a molecule has no bound empty level, its LUMO is a state of its box. The dipole is the whole cell's, and is positive where its positive end is on top. Lists of vibrations hold the other atoms still, and so can give a smaller imaginary one. Positions are those of the molecule and the atoms that hold it, with the vacuum along +z."}, "known_errors": ["This method's transition states missed our check against measurements: r²SCAN+rVV10 put 18 of 19, mostly of small molecules on silicon and metals, lower against the gas than experiments do, and was off by 0.38 eV on average (76% of their mean size, or 3.7 decades in a rate at 250 °C), and rev-vdW-DF2 by 0.30 eV (59%). A second check judged r²SCAN+rVV10's mean errors by pass marks that we fixed beforehand. Its measurements are mostly of small molecules, and its desorptions mostly of weakly bound ones, near 200 K. The 55 free-energy barriers to desorption from metals were 22% off, mostly too high, which passes, but is no better than guessing one value for all (rev-vdW-DF2 was 30% off, mostly too low, and misses). Without Au and Ag r²SCAN+rVV10's error is 32%, which would miss. The 31 on bare oxides and graphite were 18% off, which passes (rev-vdW-DF2 was 29% off, and misses). The 20 prefactors of desorption were 1.5 decades off, mostly too high, which only just passes, but is no better than guessing one value for all. The 16 free-energy barriers to a first reaction on metals were 26% off, mostly too low, which misses (rev-vdW-DF2 was 26% off, mostly too low, and misses). The 14 free-energy barriers to a layer's decomposition on metals were 51% off, mostly too high, which misses, and is no better than guessing one value for all (rev-vdW-DF2 was 50% off, and misses). The worst was four times too high, in a perfect layer that left its fragments no free site, and 3 more layers gave no value. The 10 chances that a precursor reacts at a collision were 4.2 decades off, too high in 8, which misses, and is no better than guessing one value for all (rev-vdW-DF2 was 4.0 decades off, too high in 8, and misses). About half of those references are our estimates from the dose that saturates a face, whereas the calculation is for its best site. The 12 chances that H₂ or CH₄ reacts at a collision with a metal were 1.6 decades off, too high in 12, which passes (rev-vdW-DF2 was 1.0 decades off, too high in 10, and passes). The 43 full layers' densities were 27% off, which misses. On metals the outcome was right for 42 of 43 molecules that react on heating, and 18 of 27 that leave whole, which misses. Another 5 of its slowest cases hadn't ended. No rate was checked for a precursor of Mo, Ru or Hf, on a native oxide, or for any precursor on a layer.", "In r²SCAN+rVV10, 39 bound states moved by 0.02 eV on average (1% of the binding), and by 0.2 eV at most. The tops of 34 fastest reactions moved by 0.11 eV (11% of the barrier): four were lower by 0.1 to 0.5 eV, and three were higher, the worst by 0.8 and 1.2 eV. Once a slower reaction's top fell by 0.5 eV, which made it the fastest. Both searches share their potentials and their rules for sites, so they can miss the same path.", "Outside the rates, energies are electronic ones, extrapolated to no smearing, with no zero-point, thermal or entropy terms and no spin–orbit coupling. They hold for this slab and coverage, and the slab's size wasn't varied for this case.", "The face is one ideal slab, without steps, defects or impurities other than any that its description names, and it carries one such molecule in each cell.", "These are calculated steps on ideal slabs, and no forecast of whether or where a film grows, even where the methods agree. A rule that we built on such steps called 22 of 50 published cases of selective deposition rightly (44%), where always saying “no selectivity” gets 25.", "The SiOCH slab may not be in its lowest form. "], "doubts": ["This is one patch of 1.5 nm² of one glass, whose sites differ from each other and from other patches'. It has strained small rings, and hollows about 5 Å deep. Its methyls are all on top, where a real low-k film also has them inside, and often pores."], "binding": {"value": {"quantity": "adsorption energy, which is negative where it binds. With its sign turned it's the barrier to desorption, if none lies in the way of adsorption", "eV": {"r²SCAN+rVV10": -0.58, "HSE06-D3(BJ)": -0.7, "optB88-vdW": -0.64, "rev-vdW-DF2": -0.43, "ωB97M-V": -0.62}, "agreement": "The slab's 5 methods with dispersion agree on the sign, and span 0.27 eV, or 47% of r²SCAN+rVV10's value."}, "relaxed_poses_above_the_lowest_in_r²SCAN+rVV10_eV": "0.00, 0.05, 0.10, 0.10, 0.13, 0.15. These are the relaxations' own energies, before any search for a lower magnetic state.", "held_by": "1 bond between its Ti and the face's O and 1 hydrogen bond between its Cl and the face's H", "shortest_distances_Å": {"its Ti to the face's O": 2.29, "its Cl to the face's H": 2.37}, "its_most_stretched_bond": "Ti–Cl, by 3%", "states": {"the surface alone": {"bonded_neighbours_Å": {"O106": "H107 0.96, Si71 1.62", "H107": "O106 0.96"}, "bader_charges_e": {"O106": -1.43, "H107": 0.61}, "gap_eV": {"r²SCAN+rVV10": 6.29, "HSE06-D3(BJ)": 7.33}, "band_edges_from_the_vacuum_eV": {"r²SCAN+rVV10": {"highest_filled": -7.73, "lowest_empty": -1.43}, "HSE06-D3(BJ)": {"highest_filled": -8.57, "lowest_empty": -1.24}}, "dipole_e_Å": -0.13}, "the free molecule": {"bonded_neighbours_Å": {"Ti110": "Cl114 2.17, Cl112 2.17, Cl111 2.17, Cl113 2.17"}, "bader_charges_e": {"Ti110": 2.03}, "homo_lumo_gap_eV": {"r²SCAN+rVV10": 4.07, "HSE06-D3(BJ)": 5.11}}, "the bound molecule": {"bonded_neighbours_Å": {"O106": "H107 0.97, Si71 1.66, Ti110 2.29", "H107": "O106 0.97", "Ti110": "Cl112 2.19, Cl114 2.19, Cl113 2.20, Cl111 2.24, O106 2.29"}, "bader_charges_e": {"O106": -1.45, "H107": 0.63, "Ti110": 2.08, "sum over the atoms from the gas": -0.02}, "gap_eV": {"r²SCAN+rVV10": 3.49, "HSE06-D3(BJ)": 4.56}, "dipole_e_Å": -0.45}}, "vibrations": {"method": "r²SCAN+rVV10, harmonic, with imaginary wavenumbers written as negative", "moving_atoms": "HCl4OTi", "zero_point_energy_less_the_reactants_eV": 0.03, "wavenumbers_per_cm": [3711, 1032, 703, 482, 461, 443, 371, 359, 340, 253, 171, 158, 155, 127, 114, 78, 59, 52, 44, 26, 16]}, "positions_Å": "Si71 10.05 12.77 14.48; O106 10.80 13.01 15.94; H107 10.28 13.57 16.53; Ti110 12.69 12.76 17.21; Cl111 11.45 14.08 18.53; Cl112 14.44 12.63 18.53; Cl113 13.68 13.67 15.46; Cl114 12.18 10.63 17.10"}, "reactions": [{"sort": "exchange of its Cl with the face's O–H", "equation": "O–H* + TiCl₄ → O–TiCl₃* + HCl", "reacting_bonds": {"where_the_path's_search_began": "at an OH bonded to one Si, with that group's own hydrogen, from a start that also touches an OH bonded to one Si", "bonds_to_form": ["H107–Cl111", "Ti110–O106"], "bonds_to_break": ["O106–H107"], "pairs_that_the_search_drew_together": ["Ti110–O108"], "bonds_free_to_break_or_stay": ["Ti110–Cl111"]}, "outcome": "One saddle was found on the path.", "values": [{"quantity": "barrier, from the bound molecule to the highest saddle", "eV": {"r²SCAN+rVV10": 0.59, "HSE06-D3(BJ)": 0.6, "optB88-vdW": 0.55, "rev-vdW-DF2": 0.5, "ωB97M-V": 0.72}, "agreement": "The slab's 5 methods with dispersion span 0.22 eV, or 37% of r²SCAN+rVV10's value."}, {"quantity": "energy of the highest saddle, from the reactants apart", "eV": {"r²SCAN+rVV10": 0.0, "HSE06-D3(BJ)": -0.1, "optB88-vdW": -0.1, "rev-vdW-DF2": 0.06, "ωB97M-V": 0.1}, "agreement": "The slab's 5 methods with dispersion disagree on the sign, and span 0.20 eV."}, {"quantity": "reaction energy with all the products on the surface, from the reactants apart", "eV": {"r²SCAN+rVV10": -0.5, "HSE06-D3(BJ)": -0.72, "optB88-vdW": -0.7, "rev-vdW-DF2": -0.49, "ωB97M-V": -0.61}, "agreement": "The slab's 5 methods with dispersion agree on the sign, and span 0.23 eV, or 46% of r²SCAN+rVV10's value."}, {"quantity": "reaction energy with the by-product in the gas, from the reactants apart", "eV": {"r²SCAN+rVV10": -0.19, "HSE06-D3(BJ)": -0.36, "optB88-vdW": -0.29, "rev-vdW-DF2": -0.18, "ωB97M-V": -0.3}, "agreement": "The slab's 5 methods with dispersion agree on the sign, and span 0.18 eV, or 95% of r²SCAN+rVV10's value."}, {"quantity": "desorption energy of the by-product, which includes the surface's relaxation afterwards, with no barrier searched for", "eV": {"r²SCAN+rVV10": 0.31, "HSE06-D3(BJ)": 0.36, "optB88-vdW": 0.4, "rev-vdW-DF2": 0.31, "ωB97M-V": 0.31}, "agreement": "The slab's 5 methods with dispersion agree on the sign, and span 0.09 eV, or 29% of r²SCAN+rVV10's value."}], "states": [{"state": "the path's start", "is": "a minimum", "energy_eV": -0.54, "lengths_Å": {"H107–Cl111": 2.7, "Ti110–O106": 2.28, "O106–H107": 0.96, "Ti110–O108": 5.87, "Ti110–Cl111": 2.22}, "bonded_neighbours_Å": {"O106": "H107 0.96, Si71 1.66, Ti110 2.28", "H107": "O106 0.96", "O108": "H109 0.97, Si72 1.64", "Ti110": "Cl113 2.19, Cl112 2.20, Cl114 2.21, Cl111 2.22, O106 2.28", "Cl111": "Ti110 2.22"}, "bader_charges_e": {"O106": -1.44, "H107": 0.63, "O108": -1.46, "Ti110": 2.08, "Cl111": -0.55, "sum over the atoms from the gas": -0.03}, "gap_eV": {"r²SCAN+rVV10": 3.52, "HSE06-D3(BJ)": 4.58}, "dipole_e_Å": -0.65}, {"state": "the saddle", "is": "a saddle", "energy_eV": 0.0, "lengths_Å": {"H107–Cl111": 1.49, "Ti110–O106": 1.92, "O106–H107": 1.27, "Ti110–O108": 5.53, "Ti110–Cl111": 2.7}, "angles_deg": {"O106–H107–Cl111": 148, "Ti110–Cl111–H107": 57, "H107–O106–Ti110": 88, "Cl111–Ti110–O106": 68}, "imaginary_wavenumber_per_cm": 616, "bonded_neighbours_Å": {"O106": "Si71 1.65, Ti110 1.92", "H107": "Cl111 1.49", "O108": "H109 0.97, Si72 1.64", "Ti110": "O106 1.92, Cl113 2.17, Cl112 2.18, Cl114 2.20, Cl111 2.70", "Cl111": "H107 1.49, Ti110 2.70"}, "bader_charges_e": {"O106": -1.42, "H107": 0.52, "O108": -1.46, "Ti110": 2.11, "Cl111": -0.56}, "gap_eV": {"r²SCAN+rVV10": 3.29, "HSE06-D3(BJ)": 4.4}, "dipole_e_Å": -0.41}, {"state": "the path's end", "is": "a minimum", "energy_eV": -0.5, "lengths_Å": {"H107–Cl111": 1.29, "Ti110–O106": 1.77, "O106–H107": 5.08, "Ti110–O108": 5.33, "Ti110–Cl111": 5.4}, "bonded_neighbours_Å": {"O106": "Si71 1.63, Ti110 1.77", "H107": "Cl111 1.29", "O108": "H109 0.97, Si72 1.64", "Ti110": "O106 1.77, Cl113 2.18, Cl112 2.19, Cl114 2.19", "Cl111": "H107 1.29"}, "bader_charges_e": {"O106": -1.36, "H107": 0.33, "O108": -1.46, "Ti110": 2.12, "Cl111": -0.34}, "gap_eV": {"r²SCAN+rVV10": 3.87, "HSE06-D3(BJ)": 5.12}, "dipole_e_Å": -0.47}, {"state": "the surface after the step", "is": "a minimum", "lengths_Å": {"Ti110–O106": 1.76, "Ti110–O108": 5.35}, "bonded_neighbours_Å": {"O106": "Si71 1.63, Ti110 1.76", "O108": "H109 0.97, Si72 1.64", "Ti110": "O106 1.76, Cl113 2.18, Cl112 2.19, Cl114 2.19"}, "bader_charges_e": {"O106": -1.36, "O108": -1.46, "Ti110": 2.12}, "gap_eV": {"r²SCAN+rVV10": 3.81, "HSE06-D3(BJ)": 5.07}, "band_edges_from_the_vacuum_eV": {"r²SCAN+rVV10": {"highest_filled": -7.98, "lowest_empty": -4.17}, "HSE06-D3(BJ)": {"highest_filled": -8.8, "lowest_empty": -3.73}}, "dipole_e_Å": -0.35}, {"state": "the leaving gas", "is": "a molecule of HCl", "lengths_Å": {"H107–Cl111": 1.28}, "bonded_neighbours_Å": {"H107": "Cl111 1.28", "Cl111": "H107 1.28"}, "bader_charges_e": {"H107": 0.29, "Cl111": -0.29}, "homo_lumo_gap_eV": {"r²SCAN+rVV10": 7.77, "HSE06-D3(BJ)": 8.29}}], "vibrations_at_its_top": {"method": "r²SCAN+rVV10, harmonic, with imaginary wavenumbers written as negative", "moving_atoms": "HCl4OTi", "zero_point_energy_less_the_reactants_eV": -0.12, "wavenumbers_per_cm": [1377, 870, 820, 646, 501, 458, 416, 286, 269, 216, 154, 145, 128, 121, 95, 75, 35, 23, 18, 14, -587]}, "positions_Å": {"the saddle": "Si71 10.30 0.70 14.44; Si72 8.51 5.77 14.58; O106 11.29 0.90 15.74; H107 12.49 1.29 15.63; O108 9.17 4.27 14.62; H109 9.20 3.90 13.73; Ti110 11.73 0.32 17.51; Cl111 13.84 1.41 16.24; Cl112 11.97 1.79 19.11; Cl113 12.90 -1.49 17.81; Cl114 9.70 -0.42 17.89", "the surface after the step": "Si71 10.30 0.68 14.45; Si72 8.50 5.77 14.58; O106 11.20 0.83 15.80; O108 9.17 4.28 14.62; H109 9.21 3.90 13.73; Ti110 11.52 0.42 17.49; Cl112 11.90 2.26 18.61; Cl113 13.24 -0.92 17.58; Cl114 9.73 -0.59 18.25"}}], "rates": {"about": "Rates are by transition-state theory, from each named method's energies on r²SCAN+rVV10's structures, with a value for each temperature. The spread is the range of the methods' logarithms. rev-vdW-DF2 and optB88-vdW are close kin, so their agreement shows little. Gases are ideal, with their translation, rigid rotation, symmetry number and spin. Calculated vibrations are r²SCAN+rVV10's harmonic ones, of the whole molecule and of the surface's light atoms that it engages. A small imaginary one counts as real, and any under 50 cm⁻¹ is raised to that. Every site is taken to cover 0.2 nm², to match the calculated one, to ignore its neighbours and to trap each molecule that strikes it while it's empty. Desorption follows from that by detailed balance. “At once” marks a constant over kT/h, about 10¹³ s⁻¹, where this theory fails and no spread is given. A reaction's rate is how fast an unreacted site is converted for good, if that were its only reaction. A product can fall back until its by-product leaves, or until a further step uses it up, which is assumed to take a second. Only the time that a site spends unreacted is counted, so a rate can exceed that step's. The rate includes the wait for a molecule, so it can't exceed the collisions, and methods that all reach that limit may still differ on the barrier. Tunnelling, other conformers and a weakly bound molecule's free gliding are left out, so the spread isn't the whole error. These are single steps on an ideal face, and not rates of growth.", "celsius": [150, 250, 350, 450], "gas_pressure_Pa": 10, "log10_collisions_with_a_site_per_second": [4.3, 4.2, 4.2, 4.2], "the_whole_molecule": {"vibrations": "calculated", "entropy_of_adsorption_J_per_mol_K_at_250_C_and_1_bar": -168, "desorption": {"log10_prefactor_per_second_at_250_C": 16.8, "arrhenius_activation_energy_eV_at_250_C": {"r²SCAN+rVV10": 0.47, "optB88-vdW": 0.53, "HSE06-D3(BJ)": 0.59, "ωB97M-V": 0.51}, "log10_rate_constant_per_second": {"r²SCAN+rVV10": [11.1, 12.2, 13.0, "at once"], "rev-vdW-DF2": [12.9, "at once", "at once", "at once"], "optB88-vdW": [10.4, 11.7, 12.5, 13.0], "HSE06-D3(BJ)": [9.8, 11.1, 12.0, 12.6], "ωB97M-V": [10.7, 11.9, 12.7, "at once"], "spread": [3.1, null, null, null]}}, "log10_share_of_sites_taken_if_it_did_not_react": {"r²SCAN+rVV10": [-6.9, -8.0, -8.8, -9.3], "rev-vdW-DF2": [-8.7, -9.5, -10.0, -10.4], "optB88-vdW": [-6.2, -7.4, -8.3, -8.9], "HSE06-D3(BJ)": [-5.5, -6.9, -7.8, -8.5], "ωB97M-V": [-6.5, -7.7, -8.5, -9.1], "spread": [3.2, 2.6, 2.2, 1.9]}}, "reactions": [{"equation": "O–H* + TiCl₄ → O–TiCl₃* + HCl", "vibrations": "calculated", "over_its_transition_state_from_the_bound_molecule": {"log10_prefactor_per_second_at_250_C": 12.7, "arrhenius_activation_energy_eV_at_250_C": {"r²SCAN+rVV10": 0.45, "rev-vdW-DF2": 0.36, "optB88-vdW": 0.41, "HSE06-D3(BJ)": 0.46, "ωB97M-V": 0.58}, "log10_rate_constant_per_second": {"r²SCAN+rVV10": [7.3, 8.3, 9.0, 9.5], "rev-vdW-DF2": [8.4, 9.2, 9.8, 10.2], "optB88-vdW": [7.8, 8.7, 9.4, 9.8], "HSE06-D3(BJ)": [7.2, 8.2, 8.9, 9.4], "ωB97M-V": [5.7, 7.0, 7.9, 8.6], "spread": [2.7, 2.2, 1.9, 1.6]}}, "log10_reverse_rate_constant_per_second": {"r²SCAN+rVV10": [6.1, 7.1, 7.8, 8.3], "rev-vdW-DF2": [5.5, 6.6, 7.4, 7.9], "optB88-vdW": [5.0, 6.2, 7.0, 7.6], "HSE06-D3(BJ)": [4.7, 5.9, 6.8, 7.4], "ωB97M-V": [3.6, 5.1, 6.1, 6.8], "spread": [2.5, 2.0, 1.7, 1.5]}, "desorption_of_its_by_product": {"log10_prefactor_per_second_at_250_C": 14.3, "arrhenius_activation_energy_eV_at_250_C": {"r²SCAN+rVV10": 0.22, "rev-vdW-DF2": 0.22, "optB88-vdW": 0.32, "HSE06-D3(BJ)": 0.28, "ωB97M-V": 0.22}, "log10_rate_constant_per_second": {"r²SCAN+rVV10": [11.6, 12.2, 12.5, 12.7], "rev-vdW-DF2": [11.6, 12.2, 12.5, 12.7], "optB88-vdW": [10.5, 11.3, 11.7, 12.1], "HSE06-D3(BJ)": [11.0, 11.6, 12.1, 12.3], "ωB97M-V": [11.6, 12.2, 12.5, 12.7], "spread": [1.1, 0.9, 0.8, 0.6]}}, "log10_chance_that_a_colliding_molecule_reacts_before_it_leaves": {"r²SCAN+rVV10": [-3.8, -3.9, -3.9, -3.9], "rev-vdW-DF2": [-4.5, -4.5, -4.4, -4.3], "optB88-vdW": [-2.6, -2.9, -3.1, -3.2], "HSE06-D3(BJ)": [-2.6, -2.9, -3.1, -3.2], "ωB97M-V": [-5.0, -4.9, -4.7, -4.6], "spread": [2.4, 2.0, 1.6, 1.4]}, "log10_rate_per_site_per_second": {"r²SCAN+rVV10": [0.4, 0.3, 0.3, 0.2], "rev-vdW-DF2": [-0.3, -0.3, -0.2, -0.2], "optB88-vdW": [1.7, 1.3, 1.1, 0.9], "HSE06-D3(BJ)": [1.7, 1.3, 1.1, 1.0], "ωB97M-V": [-0.8, -0.7, -0.6, -0.5], "spread": [2.5, 2.0, 1.7, 1.5]}}]}, "run_times": ["placing of the adsorbate's starts, by geometry alone: 3 s on 4 vCPUs (Intel Xeon).", "relaxations with a learned potential, and not DFT, 2 runs (114 atoms): 1 to 24 s each on one shared H100.", "anneals by molecular dynamics, and relaxations with a learned potential, and not DFT, 2 runs (112 to 114 atoms): 43 to 46 s each on one shared H100.", "search for poses with the learned potential PET-MAD-S 1.6.0 and D3 (114 atoms): 1,200 s on 16 vCPUs (AMD EPYC).", "r²SCAN+rVV10 relaxation, with the learned potential PET-MAD choosing the steps, 11 runs (109 to 114 atoms): 37 to 69 s each on 16 vCPUs (AMD EPYC).", "r²SCAN+rVV10 single point, with a search for lower electronic states, 9 runs (109 to 114 atoms): 43 to 181 s each on 16 vCPUs (AMD EPYC, Intel Xeon).", "r²SCAN+rVV10 relaxation of a molecule in the DFT code, with the learned potential PET-MAD choosing the steps, 2 runs (2 to 5 atoms): 14 to 18 s each on 8 vCPUs (AMD EPYC).", "r²SCAN+rVV10 single point of a molecule in the DFT code, with a search for lower electronic states, 2 runs (2 to 5 atoms): 15 to 29 s each on 8 vCPUs (AMD EPYC).", "search for the step's paths with the learned potential PET-MAD and D3(BJ) (114 atoms): 2,751 s on 32 vCPUs (AMD EPYC).", "first guesses at the step's saddles with the learned potential PET-MAD and D3(BJ) (114 atoms): 349 s on 16 vCPUs (AMD EPYC).", "searches for saddles and their ends with a learned potential, and not DFT, 3 runs (114 atoms): 21 to 86 s each on one shared H100.", "turning groups about their bonds, with no energies: 2 s on 4 vCPUs (AMD EPYC).", "checks of the proposed structures with the learned potential PET-MAD and D3(BJ) (114 atoms): 235 s on 8 vCPUs (Intel Xeon).", "r²SCAN+rVV10 search for saddles and their ends in the DFT code, with the learned potential PET-MAD choosing the steps (114 atoms): 1,566 s on 32 vCPUs (Intel Xeon).", "rev-vdW-DF2 single point of a molecule in the DFT code, with a search for lower electronic states, 2 runs (2 to 5 atoms): 19 to 38 s each on 8 vCPUs (AMD EPYC, Intel Xeon).", "optB88-vdW single point of a molecule in the DFT code, with a search for lower electronic states, 2 runs (2 to 5 atoms): 17 to 37 s each on 8 vCPUs (AMD EPYC, Intel Xeon).", "HSE06-D3(BJ) single point of a molecule in the DFT code, with a search for lower electronic states, 2 runs (2 to 5 atoms): 21 to 22 s each on 8 vCPUs (AMD EPYC, Intel Xeon).", "ωB97M-V single point of a molecule in the DFT code, with a search for lower electronic states, 2 runs (2 to 5 atoms): 50 to 93 s each on 8 vCPUs (AMD EPYC, Intel Xeon).", "rev-vdW-DF2 single point, with a search for lower electronic states, 2 runs (109 to 114 atoms): 36 to 40 s each on 16 vCPUs (AMD EPYC).", "optB88-vdW single point, with a search for lower electronic states, 2 runs (109 to 114 atoms): 33 to 131 s each on 16 vCPUs (AMD EPYC, Intel Xeon).", "HSE06-D3(BJ) single point, with a search for lower electronic states (109 atoms): 15 s on one H200.", "ωB97M-V single point, with a search for lower electronic states (109 atoms): 31 s on one H200.", "rev-vdW-DF2 single points on 4 structures in the DFT code, with a search for lower electronic states (114 atoms): 195 s on 16 vCPUs (AMD EPYC).", "optB88-vdW single points on 4 structures in the DFT code, with a search for lower electronic states (114 atoms): 162 s on 16 vCPUs (AMD EPYC).", "HSE06-D3(BJ) single points on 4 structures in the DFT code, with a search for lower electronic states (114 atoms): 72 s on one H100.", "ωB97M-V single points on 4 structures in the DFT code, with a search for lower electronic states (114 atoms): 111 s on one H100.", "r²SCAN+rVV10 force constants by finite differences in the DFT code, 6 runs (109 to 114 atoms): 132 to 1,419 s each on 16 vCPUs (AMD EPYC, Intel Xeon).", "r²SCAN+rVV10 force constants by finite differences in the DFT code, 2 runs (2 to 5 atoms): 97 to 110 s each on 8 vCPUs (AMD EPYC, Intel Xeon).", "HSE06-D3(BJ) single point, with a search for lower electronic states (114 atoms): 165 s on 16 vCPUs (AMD EPYC).", "ωB97M-V single point, with a search for lower electronic states (114 atoms): 468 s on 16 vCPUs (AMD EPYC)."]}